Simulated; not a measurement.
{"material": "Au(111) on V-ended SrVO₃(001) (cubic perovskite structure)", "family": "metal films on metallic oxides", "design": {"metal": "Au(111)", "substrate": "SrVO3(001):V"}, "interface": "Au(111) on V-ended SrVO₃(001) (cubic perovskite structure)", "metal_structure": "fcc", "model": "A clean film on a clean face, at 0 K. It is strained to a common cell with at least six of its atoms to a layer, and never to a smaller one or a multiple of that, even where the two lattices match, so it usually meets the face at many different sites. The work of adhesion is the work to part them, or twice the metal's surface energy if that is less. The contact angle follows from it by the Young–Dupré equation.", "method": "r²SCAN+rVV10 with PAW at 450 eV, in the DFT code. The learned potential PET-MAD searched for the face's reconstruction and the film's placing, and DFT relaxed the lowest that it found, with the ceramic's lower half held and the film's outer layers rigid. There is no dipole correction. Each material's crystal and surface energy, and an insulator's band edges, were calculated once beforehand, and aren't among this design's timed runs.", "check_against_measurements": {"summary": "No measurement of wetting was found for these crystals, so the values are unchecked. On insulating oxides and halides, the same method's changes were 0.73 J/m² off, against 0.84 for predicting none.", "properties": {}}, "warnings": ["This face's ending names its highest atoms, or an ionic crystal's highest cation, which needn't make up its whole outer plane."], "caution": "Some of these results are doubtful; see the notes after them.", "work_of_adhesion_J_per_m2": 0.95, "work_to_part_J_per_m2": 0.95, "work_to_part_before_sides_relax_J_per_m2": 1.1, "work_to_part_by_PET_MAD_J_per_m2": 0.41, "contact_angle_degrees": 103, "metal_surface_energy_J_per_m2": 1.22, "ceramic_surface_energy_mean_of_both_faces_J_per_m2": 1.51, "first_layer_above_highest_ceramic_atom_angstrom": 2.68, "first_layer_to_nearest_ceramic_atom": {"Au–Sr": {"least_angstrom": 4.69, "mean_angstrom": 4.88}, "Au–O": {"least_angstrom": 2.72, "mean_angstrom": 2.94}, "Au–V": {"least_angstrom": 2.79, "mean_angstrom": 3.15}}, "in_the_top_angstrom_of_a_cell_of_the_bare_face": "2 O and 1 V", "area_angstrom2": 87.5, "film_principal_strains": [0.0354, -0.0331], "angle_as_laid_between_film_shortest_in_plane_bond_and_face_shortest_repeat_degrees": 0.0, "k_mesh": [3, 3, 1], "crystals": ["SrVO₃ is indexed in Pm-3m, with a = 3.818 Å, as DFT relaxed it. It started from the Crystallography Open Database's entry 1512117, which PET-MAD relaxed first."], "structure_relaxed_by_PET_MAD": {"cell_angstrom": [[3.818, 7.636, 0.0], [-7.636, 7.636, 0.0], [0.0, 0.0, 30.607]], "elements": ["Sr", "Sr", "Sr", "Sr", "Sr", "Sr", "O", "O", "O", "O", "O", "O", "V", "V", "V", "V", "V", "V", "O", "O", "O", "O", "O", "O", "O", "O", "O", "O", "O", "O", "Sr", "Sr", "Sr", "Sr", "Sr", "Sr", "O", "O", "O", "O", "O", "O", "V", "V", "V", "V", "V", "V", "O", "O", "O", "O", "O", "O", "O", "O", "O", "O", "O", "O", "Sr", "Sr", "Sr", "Sr", "Sr", "Sr", "O", "O", "O", "O", "O", "O", "V", "V", "V", "V", "V", "V", "O", "O", "O", "O", "O", "O", "O", "O", "O", "O", "O", "O", "Au", "Au", "Au", "Au", "Au", "Au", "Au", "Au", "Au", "Au", "Au", "Au", "Au", "Au", "Au", "Au", "Au", "Au", "Au", "Au", "Au", "Au", "Au", "Au", "Au", "Au", "Au", "Au", "Au", "Au", "Au", "Au", "Au", "Au", "Au", "Au", "Au", "Au", "Au", "Au", "Au", "Au", "Au", "Au", "Au", "Au", "Au", "Au"], "positions_angstrom": [[-3.818, 3.818, 5.658], [-3.818, 7.636, 5.658], [-3.818, 11.454, 5.658], [0.0, 0.0, 5.658], [0.0, 3.818, 5.658], [0.0, 7.636, 5.658], [-1.909, 5.727, 5.5], [-1.909, 9.545, 5.5], [-5.726, 5.727, 5.5], [-5.726, 9.545, 5.5], [1.909, 5.727, 5.5], [-1.909, 1.909, 5.5], [-1.908, 5.727, 7.398], [-1.908, 9.545, 7.398], [-5.726, 5.727, 7.398], [-5.726, 9.545, 7.398], [1.909, 5.727, 7.398], [-1.908, 1.909, 7.398], [-3.818, 5.727, 7.411], [-3.818, 9.545, 7.411], [-3.818, 13.363, 7.411], [0.0, 1.909, 7.411], [0.0, 5.727, 7.411], [0.0, 9.545, 7.411], [-1.908, 3.818, 7.411], [-1.908, 7.636, 7.411], [-1.908, 11.454, 7.411], [-5.726, 7.636, 7.411], [-5.726, 11.454, 7.411], [1.909, 7.636, 7.411], [-3.818, 3.818, 9.326], [-3.818, 7.636, 9.326], [-3.818, 11.454, 9.326], [0.0, 0.0, 9.326], [-0.0, 3.818, 9.326], [-0.0, 7.636, 9.326], [-1.909, 5.727, 9.326], [-1.909, 9.545, 9.326], [-5.727, 5.727, 9.326], [-5.727, 9.545, 9.326], [1.909, 5.727, 9.326], [-1.909, 1.909, 9.326], [-1.91, 5.729, 11.24], [-1.909, 9.541, 11.243], [-5.725, 5.726, 11.243], [-5.724, 9.54, 11.241], [1.909, 5.726, 11.245], [-1.907, 1.909, 11.246], [-3.818, 5.729, 11.241], [-3.817, 9.545, 11.242], [-3.818, 13.363, 11.245], [0.002, 1.91, 11.238], [-0.0, 5.729, 11.245], [-0.0, 9.546, 11.245], [-1.91, 3.821, 11.246], [-1.909, 7.637, 11.236], [-1.91, 11.453, 11.247], [-5.727, 7.634, 11.24], [1.91, 3.82, 11.246], [1.909, 7.636, 11.24], [-3.848, 3.841, 13.19], [-3.84, 7.653, 13.201], [-3.839, 11.481, 13.19], [-7.663, 7.657, 13.192], [-0.022, 3.847, 13.185], [-0.024, 7.659, 13.198], [-1.903, 5.737, 13.172], [-1.901, 9.516, 13.177], [-5.709, 5.716, 13.174], [-5.713, 9.518, 13.164], [1.92, 5.72, 13.175], [-1.888, 1.894, 13.158], [-2.008, 5.802, 15.022], [-2.018, 9.636, 15.034], [-2.014, 13.463, 15.037], [-5.833, 9.653, 15.013], [1.808, 5.84, 15.045], [1.807, 9.661, 15.025], [-3.77, 5.698, 15.07], [-3.777, 9.517, 15.074], [-3.769, 13.347, 15.036], [0.045, 1.887, 15.035], [0.051, 5.703, 15.06], [0.065, 9.532, 15.042], [-1.887, 3.796, 15.019], [-1.882, 7.584, 15.086], [-1.893, 11.392, 15.038], [-5.699, 7.582, 15.081], [-5.704, 11.395, 15.025], [1.93, 7.59, 15.078], [-4.078, 15.108, 17.96], [-2.48, 12.582, 17.83], [-0.938, 9.96, 17.838], [-6.947, 15.088, 17.949], [-5.392, 12.609, 17.785], [-3.759, 10.009, 17.914], [-2.179, 7.424, 17.919], [-8.264, 12.541, 17.877], [-2.76, 17.634, 17.882], [-1.222, 15.097, 17.934], [0.361, 12.512, 17.912], [-5.652, 17.589, 17.819], [-4.229, 16.785, 20.339], [-2.626, 14.211, 20.345], [-1.048, 11.662, 20.308], [-7.092, 16.779, 20.321], [-5.49, 14.21, 20.349], [-3.914, 11.692, 20.276], [-2.315, 9.132, 20.327], [-8.358, 14.214, 20.342], [-6.766, 11.681, 20.292], [-5.179, 9.141, 20.343], [0.233, 14.214, 20.332], [-5.81, 19.293, 20.31], [-4.364, 18.443, 22.74], [-2.774, 15.898, 22.74], [-1.183, 13.353, 22.74], [0.408, 10.808, 22.74], [-5.637, 15.898, 22.74], [-4.046, 13.353, 22.74], [-2.456, 10.808, 22.74], [-0.865, 8.262, 22.74], [-6.91, 13.353, 22.74], [-5.319, 10.808, 22.74], [-3.728, 8.262, 22.74], [-2.137, 5.717, 22.74], [-4.152, 15.05, 25.107], [-2.562, 12.504, 25.107], [-0.971, 9.959, 25.107], [-7.016, 15.05, 25.107], [-5.425, 12.504, 25.107], [-3.834, 9.959, 25.107], [-2.243, 7.414, 25.107], [-8.288, 12.504, 25.107], [-2.88, 17.595, 25.107], [-1.289, 15.05, 25.107], [0.302, 12.504, 25.107], [-5.743, 17.595, 25.107]]}, "structure_relaxed_by_DFT": {"cell_angstrom": [[3.818, 7.636, 0.0], [-7.636, 7.636, 0.0], [0.0, 0.0, 30.607]], "elements": ["Sr", "Sr", "Sr", "Sr", "Sr", "Sr", "O", "O", "O", "O", "O", "O", "V", "V", "V", "V", "V", "V", "O", "O", "O", "O", "O", "O", "O", "O", "O", "O", "O", "O", "Sr", "Sr", "Sr", "Sr", "Sr", "Sr", "O", "O", "O", "O", "O", "O", "V", "V", "V", "V", "V", "V", "O", "O", "O", "O", "O", "O", "O", "O", "O", "O", "O", "O", "Sr", "Sr", "Sr", "Sr", "Sr", "Sr", "O", "O", "O", "O", "O", "O", "V", "V", "V", "V", "V", "V", "O", "O", "O", "O", "O", "O", "O", "O", "O", "O", "O", "O", "Au", "Au", "Au", "Au", "Au", "Au", "Au", "Au", "Au", "Au", "Au", "Au", "Au", "Au", "Au", "Au", "Au", "Au", "Au", "Au", "Au", "Au", "Au", "Au", "Au", "Au", "Au", "Au", "Au", "Au", "Au", "Au", "Au", "Au", "Au", "Au", "Au", "Au", "Au", "Au", "Au", "Au", "Au", "Au", "Au", "Au", "Au", "Au"], "positions_angstrom": [[-3.818, 3.818, 5.658], [-3.818, 7.636, 5.658], [-3.818, 11.454, 5.658], [0.0, 0.0, 5.658], [0.0, 3.818, 5.658], [0.0, 7.636, 5.658], [-1.909, 5.727, 5.5], [-1.909, 9.545, 5.5], [-5.726, 5.727, 5.5], [-5.726, 9.545, 5.5], [1.909, 5.727, 5.5], [-1.909, 1.909, 5.5], [-1.908, 5.727, 7.398], [-1.908, 9.545, 7.398], [-5.726, 5.727, 7.398], [-5.726, 9.545, 7.398], [1.909, 5.727, 7.398], [-1.908, 1.909, 7.398], [-3.818, 5.727, 7.411], [-3.818, 9.545, 7.411], [-3.818, 13.363, 7.411], [0.0, 1.909, 7.411], [0.0, 5.727, 7.411], [0.0, 9.545, 7.411], [-1.908, 3.818, 7.411], [-1.908, 7.636, 7.411], [-1.908, 11.454, 7.411], [-5.726, 7.636, 7.411], [-5.726, 11.454, 7.411], [1.909, 7.636, 7.411], [-3.818, 3.818, 9.326], [-3.818, 7.636, 9.326], [-3.818, 11.454, 9.326], [0.0, 0.0, 9.326], [0.0, 3.818, 9.326], [0.0, 7.636, 9.326], [-1.909, 5.727, 9.326], [-1.909, 9.545, 9.326], [-5.727, 5.727, 9.326], [-5.727, 9.545, 9.326], [1.909, 5.727, 9.326], [-1.909, 1.909, 9.326], [-1.91, 5.727, 11.225], [-1.91, 9.538, 11.226], [-5.723, 5.726, 11.227], [-5.724, 9.537, 11.222], [1.91, 5.725, 11.228], [-1.906, 1.904, 11.229], [-3.817, 5.726, 11.239], [-3.816, 9.542, 11.238], [-3.817, 13.361, 11.246], [0.002, 1.906, 11.241], [-0.001, 5.726, 11.243], [-0.001, 9.542, 11.246], [-1.91, 3.816, 11.249], [-1.911, 7.634, 11.235], [-1.91, 11.45, 11.249], [-5.726, 7.632, 11.234], [1.909, 3.814, 11.248], [1.909, 7.632, 11.235], [-3.855, 3.846, 13.154], [-3.847, 7.663, 13.174], [-3.851, 11.484, 13.154], [-7.673, 7.661, 13.158], [-0.033, 3.849, 13.152], [-0.034, 7.665, 13.164], [-1.9, 5.728, 13.173], [-1.904, 9.504, 13.177], [-5.696, 5.721, 13.172], [-5.695, 9.5, 13.168], [1.919, 5.718, 13.172], [-1.886, 1.87, 13.161], [-2.039, 5.834, 15.012], [-2.036, 9.68, 15.023], [-2.051, 13.487, 15.019], [-5.86, 9.673, 15.001], [1.771, 5.855, 15.025], [1.771, 9.678, 15.01], [-3.77, 5.676, 15.076], [-3.771, 9.518, 15.098], [-3.773, 13.35, 15.02], [0.049, 1.875, 15.026], [0.042, 5.685, 15.054], [0.046, 9.524, 15.033], [-1.886, 3.773, 15.008], [-1.884, 7.577, 15.099], [-1.896, 11.405, 15.02], [-5.683, 7.583, 15.093], [-5.697, 11.396, 15.01], [1.921, 7.584, 15.086], [-4.086, 15.112, 17.837], [-2.462, 12.592, 17.747], [-0.933, 9.978, 17.746], [-6.943, 15.101, 17.837], [-5.404, 12.624, 17.698], [-3.76, 10.032, 17.8], [-2.18, 7.448, 17.797], [-8.27, 12.563, 17.747], [-2.756, 17.644, 17.813], [-1.237, 15.12, 17.803], [0.378, 12.523, 17.793], [-5.65, 17.602, 17.778], [-4.226, 16.781, 20.186], [-2.633, 14.217, 20.179], [-1.051, 11.668, 20.153], [-7.106, 16.78, 20.169], [-5.492, 14.217, 20.188], [-3.925, 11.698, 20.128], [-2.322, 9.131, 20.161], [-8.363, 14.222, 20.174], [-6.782, 11.693, 20.137], [-5.172, 9.136, 20.183], [0.222, 14.221, 20.159], [-5.815, 19.304, 20.16], [-4.364, 18.434, 22.518], [-2.774, 15.888, 22.518], [-1.183, 13.343, 22.518], [0.408, 10.798, 22.518], [-5.637, 15.888, 22.518], [-4.046, 13.343, 22.518], [-2.456, 10.798, 22.518], [-0.865, 8.253, 22.518], [-6.91, 13.343, 22.518], [-5.319, 10.798, 22.518], [-3.728, 8.253, 22.518], [-2.137, 5.707, 22.518], [-4.152, 15.04, 24.885], [-2.562, 12.495, 24.885], [-0.971, 9.949, 24.885], [-7.016, 15.04, 24.885], [-5.425, 12.495, 24.885], [-3.834, 9.949, 24.885], [-2.243, 7.404, 24.885], [-8.288, 12.495, 24.885], [-2.88, 17.585, 24.885], [-1.289, 15.04, 24.885], [0.302, 12.495, 24.885], [-5.743, 17.585, 24.885]]}, "notes_on_the_results": {"known_limit": "There is no Hubbard U, and no spin unless the metal is a magnet, so the oxide's metal ions at the cut face may be poorly described. "}, "run_times": ["search of a film's placings with PET-MAD (138 atoms): 183 s on 16 vCPUs (AMD EPYC).", "r²SCAN+rVV10 relaxation of a slab, 5 runs (48 to 138 atoms): 58 to 466 s each on 16 vCPUs (AMD EPYC, Intel Xeon)."]}